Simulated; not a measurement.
{"property": "core-level binding energies and their shifts (XPS)", "surface": "bare Ru(0001)", "species": "Al(NMe2)3 (tris(dimethylamido)aluminium), adsorbed whole. Its Al is bonded to 3 Ru of the surface; 3 of its N are each bonded to 1 Ru of the surface.", "structure_from": "r²SCAN+rVV10 in our DFT code relaxed it, after a search with a learned potential. It's the lowest structure found in which the adsorbate stays whole, and its reactions, which may lead lower, weren't searched for. In that functional it lies at -3.80 eV from the clean slab and the free adsorbate.", "series": ["Core levels after adsorption of compounds of Al on bare Ru(0001), changing the ligands", "Core levels after adsorption of Al(NMe2)3 on the close-packed faces of bare metals, changing the metal", "Core levels after adsorption of Al(NMe2)3 on the metals, nitrides and oxides that meet in selective deposition, changing the surface", "Core levels after adsorption of Al(NMe2)3 on Ru(0001), changing how the surface is ended"], "slab": "The slab was cut from the bulk crystal, with 4 atomic layers. The lowest 2 are held at the bulk's places. Here its cell has 64 Ru, Al, 6 C, 3 N and 18 H in all, on 1.01 nm², which makes 0.99 of the added species per nm².", "definition": "A binding energy is the energy that takes one electron out of that atom's core shell, with the other electrons relaxed and the nuclei held, as in the main line of an X-ray photoelectron spectrum (XPS). It counts from the Fermi level. For a shift from a gas, the clean face's work function is added. A shift is this line less the other, so that a positive one is a higher binding energy. Its initial-state part is the change in the depth of the shell's Kohn–Sham level without a hole, and its final-state part is the rest, which is negative where the hole is better screened. Satellites, multiplets and vibrations are left out.", "method": "Plane-wave PAW DFT in VASP 6.6.1, in r²SCAN, RPBE and PBEsol, all on that one structure, with a cutoff of 450 eV, real-space projectors, Gaussian smearing of 0.15 eV, a shifted 3×3 mesh, and the Coulomb kernel cut off across the vacuum. The PAW files are Ru, Al_GW, C, N_GW and H. Each energy is the difference of two self-consistent total energies, with and without the hole (ΔSCF). The hole is spherical and has no spin, and the rest of the core is frozen. The runs have no spin. The electron goes to the Fermi level. Our own classical correction, for a charge and its mirror image with the calculated dipole, takes out the repulsion of the hole's periodic images. Charges are Bader's, from critic2, and count the hole's own. They're only a rough guide to a shift, since a hole makes its atom's basin swell, and the border between two atoms of one element moves easily. So a species' gain of Bader electrons overstates what the hole draws from the slab, most of all where its atom is bonded to the surface. A bond here is a distance within about 0.4 Å of the sum of two covalent radii.", "scale": "The calculation gives only differences, so each functional is made to match one measured line of each element, which no shift depends on: Al 2p3/2 at 72.7 eV from the Fermi level in aluminium (as given by Preobrajenski et al., 2021); N 1s at 405.52 eV in NH3 gas (as given by Jana and Herbert, 2023); C 1s at 290.84 eV in CH4 gas (as given by Wang and Chong, 2025); Ru 3d5/2 at 280 eV from the Fermi level in ruthenium (as given by the X-Ray Data Booklet).", "known_errors": "Our lab check was on faces of metals, clean and with atoms or small molecules. r²SCAN missed 19 measured shifts of the substrate's own top atoms by 0.07 eV on average, or 20% of their mean size (RPBE by 0.06 eV and PBEsol by 0.06 eV), and by 0.1 at most, and had the right sign in 15 of the 15 of 0.2 eV or more. It missed 34 binding energies by 0.20 eV on average, or 0.05% (RPBE by 0.26 eV and PBEsol by 0.27 eV), and by 0.7 at most. In a change of those from one species or surface to another it missed by 0.29 eV, or 23% of the changes' mean size. That met our own marks. It had no case like this one, with such a species on this sort of substrate, so these values' errors may be larger. The scale of Al is set in a metallic crystal, and carries over to other materials less well. On such scales r²SCAN's binding energies of gases were off from measurements by -0.1 to +0.1 eV for Sn, -1.2 to -0.3 eV for Ti, -1.1 to -0.3 eV for Cr, +0.3 to +0.4 eV for Fe and +0.2 to +0.9 eV for Co (at most 0.3%), and no other element was tested. A distance between such a line and another element's has that error too, and shifts between like compounds should be surer. On the molecules by which we chose the PAW files, r²SCAN's shifts differed on average from those of all-electron PySCF, whose whole core relaxes, by 0.15 eV for Al (6%; 6 molecules; 0.09 eV in the final-state part alone), 0.04 eV for N (1%; 8 molecules; 0.02 eV in the final-state part alone), 0.05 eV for C (1%; 10 molecules; 0.03 eV in the final-state part alone) and 0.34 eV for Ru (5%; 3 molecules; 0.07 eV in the final-state part alone). In tests on Al, Cu or Ru, a line moved by 0.02 eV on average and 0.07 at most with the holes twice as far apart, at the same coverage (6 holes, in PBEsol); by 0.01 eV on average and 0.02 at most with a finer k-mesh (6 holes, in PBEsol); by 0.04 eV on average and 0.14 at most with a cutoff of 600 eV and exact projectors (6 holes, in r²SCAN). At the top of a tall species the holes' distance moved one by 0.11 eV. No thicker slab of a metal was tested. No shift of a surface species from a free molecule was checked against measurements, and such a one also has the error of the face's vacuum level. The lines are for this coverage, and include the field of the species in the other cells. In three PBEsol tests outside metals, a quarter of the coverage moved a line by 0.14 to 0.37 eV, or 14 to 27% of the species' change to the vacuum level. A line also depends on its structure: bonds 0.02 Å shorter moved one molecule's Hf 4f by 0.22 eV.", "substrate": {"about": "Its own lines are of a hole in a supercell of 96 atoms of the bulk crystal, at the slab's calculated lattice. The scales' crystals have lattices of their own, so even a pure metal's line can differ a little from the one that sets its scale.", "binding_energy_eV": {"Ru 3d5/2": {"r²SCAN": 279.99, "RPBE": 280.0, "PBEsol": 279.99}}, "clean_face's_work_function_eV": {"r²SCAN": 5.05, "RPBE": 4.87, "PBEsol": 5.17}, "work_function_with_the_species_in_r²SCAN_eV": 3.24}, "lines": [{"line": "Al 2p3/2", "atom": "Al1", "which_is": "Al in Al(NMe2)3, bonded to 3 N, and to 3 Ru of the surface", "atoms_like_it_with_itself": 1, "bond_lengths_ang": {"N": [1.9, 1.9, 1.9], "surface Ru": [2.57, 2.57, 2.57]}, "height_over_the_clean_face's_outermost_heavy_atom_ang": 2.1, "binding_energy_eV": {"r²SCAN": 73.37, "RPBE": 73.36, "PBEsol": 73.24}, "shifts": [{"from": "free Al(NMe2)3's Al bonded to 3 N", "eV": {"r²SCAN": -0.26, "RPBE": -0.37, "PBEsol": -0.15}, "initial-state_part_in_r²SCAN_eV": 2.21, "final-state_part_in_r²SCAN_eV": -2.47}], "in_r²SCAN": {"bader_charge_without_and_with_the_hole_e": [2.31, 2.02], "species'_gain_of_bader_electrons_with_the_hole": 1.15, "correction_for_the_hole's_images_already_included_eV": -0.01}}, {"line": "N 1s", "atom": "N2", "which_is": "N in Al(NMe2)3, bonded to 2 C and Al, and to Ru of the surface", "atoms_like_it_with_itself": 3, "bond_lengths_ang": {"C": [1.47, 1.47], "Al": [1.9], "surface Ru": [2.28]}, "height_over_the_clean_face's_outermost_heavy_atom_ang": 2.4, "binding_energy_eV": {"r²SCAN": 398.72, "RPBE": 398.72, "PBEsol": 398.84}, "shifts": [{"from": "free Al(NMe2)3's N bonded to 2 C and Al", "eV": {"r²SCAN": 0.33, "RPBE": 0.21, "PBEsol": 0.42}, "initial-state_part_in_r²SCAN_eV": 2.92, "final-state_part_in_r²SCAN_eV": -2.59}], "in_r²SCAN": {"bader_charge_without_and_with_the_hole_e": [-1.39, -1.27], "species'_gain_of_bader_electrons_with_the_hole": 0.6, "correction_for_the_hole's_images_already_included_eV": -0.02}}, {"line": "C 1s", "atom": "C3", "which_is": "C in Al(NMe2)3, bonded to 3 H and N", "atoms_like_it_with_itself": 6, "bond_lengths_ang": {"H": [1.08, 1.1, 1.1], "N": [1.47]}, "height_over_the_clean_face's_outermost_heavy_atom_ang": 2.9, "binding_energy_eV": {"r²SCAN": 285.45, "RPBE": 285.39, "PBEsol": 285.32}, "shifts": [{"from": "free Al(NMe2)3's C bonded to 3 H and N", "eV": {"r²SCAN": -0.55, "RPBE": -0.71, "PBEsol": -0.54}, "initial-state_part_in_r²SCAN_eV": 1.84, "final-state_part_in_r²SCAN_eV": -2.39}], "in_r²SCAN": {"bader_charge_without_and_with_the_hole_e": [0.31, -0.79], "species'_gain_of_bader_electrons_with_the_hole": 0.54, "correction_for_the_hole's_images_already_included_eV": -0.03}}, {"line": "Ru 3d5/2", "atom": "Ru4", "which_is": "surface Ru bonded to 9 Ru, and to N and Al of the species", "atoms_like_it_with_itself": 3, "bond_lengths_ang": {"Ru": "2.63 to 2.89", "species N": [2.28], "species Al": [2.57]}, "height_over_the_clean_face's_outermost_heavy_atom_ang": 0.1, "binding_energy_eV": {"r²SCAN": 279.79, "RPBE": 279.79, "PBEsol": 279.8}, "shifts": [{"from": "the substrate's own line", "eV": {"r²SCAN": -0.21, "RPBE": -0.21, "PBEsol": -0.19}, "initial-state_part_in_r²SCAN_eV": -0.21, "final-state_part_in_r²SCAN_eV": 0.0}], "in_r²SCAN": {"bader_charge_without_and_with_the_hole_e": [-0.1, -0.33], "correction_for_the_hole's_images_already_included_eV": 0.0}}], "agreement_of_the_functionals": {"shifts_whose_sign_they_agree_on": 4, "shifts_whose_sign_they_disagree_on": 0, "their_mean_span": "0.16 eV, or 47% of the shifts' mean size"}, "clean_face's_top_atoms'_binding_energies_in_r²SCAN_eV": ["Ru bonded to 9 Ru, 0.0 Å deep: 279.65", "Ru bonded to 12 Ru, 2.0 Å deep: 280.16"], "structure": {"about": "In Å, with z along the outward normal. The atoms with lines are numbered, and the rest of the species and the slab's nearest atoms follow.", "cell_ang": [[10.788, 0.0, 0.0], [-5.394, 9.343, 0.0], [0.0, 0.0, 21.0]], "atoms": ["Al1 0.00 0.00 0.00", "N2 -1.63 -0.92 0.32", "C3 -1.70 -2.28 0.86", "Ru4 -1.45 -0.84 -1.95", "C -2.83 -0.25 0.83", "H -2.66 -2.74 0.58", "H -0.92 -2.93 0.46", "H -1.63 -2.27 1.96", "H -2.97 0.73 0.40", "H -2.80 -0.17 1.93", "H -3.72 -0.84 0.56", "C -1.13 2.61 0.86", "N 0.02 1.87 0.32", "C 1.19 2.58 0.83", "H -1.04 3.68 0.58", "H -1.16 2.55 1.96", "H -2.08 2.27 0.46", "H 1.25 2.51 1.93", "H 2.12 2.20 0.40", "H 1.13 3.64 0.56", "C 2.83 -0.33 0.85", "N 1.61 -0.95 0.32", "C 1.64 -2.33 0.83", "H 3.00 0.67 0.45", "H 3.71 -0.93 0.57", "H 2.79 -0.28 1.95", "H 0.85 -2.94 0.40", "H 1.56 -2.34 1.92", "H 2.59 -2.81 0.55", "Ru 1.44 -0.83 -1.96", "Ru 0.00 1.67 -1.95", "Ru -2.69 0.00 -4.12", "Ru -4.07 -0.78 -2.09", "Ru -2.71 -3.13 -2.08", "Ru -1.34 -2.33 -4.12", "Ru -2.73 1.57 -2.09", "Ru 0.00 -3.15 -2.09", "Ru -2.66 -7.76 -2.09", "Ru 2.71 -3.13 -2.09", "Ru 1.36 3.92 -2.08", "Ru 4.07 -0.78 -2.09", "Ru -1.36 3.91 -2.09", "Ru 0.00 0.00 -4.08", "Ru 1.34 -5.45 -2.08", "Ru 0.00 -7.78 -2.08", "Ru -1.34 -5.45 -2.08"]}, "run_times": ["the ground state of a slab in VASP, in PBEsol and then RPBE and then r²SCAN (92 atoms): 1,049 s on 16 vCPUs (AMD EPYC).", "a core hole of a slab in VASP, in PBEsol and then RPBE and then r²SCAN, 4 runs (92 atoms): 1,350 to 2,028 s each on 16 vCPUs (AMD EPYC, Intel Xeon)."]}